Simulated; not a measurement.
{"formula": "NaAlTe2", "space_group": "I4/mcm", "property": "effective masses", "method": {"name": "r²SCAN+rVV10 without spin–orbit coupling or phonons, as the bare bands' conductivity masses, averaged over each edge's carriers at 300 K", "program": "The DFT code and BoltzTraP2 26.3.1", "known_error": "In our tests against HSE06 with spin–orbit coupling, r²SCAN's mean masses were 8% off for the electrons of 12 semiconductors and 13% off for the holes of nine, which were mostly too light."}, "notes": ["A carrier's mass is the harmonic mean over directions.", "The distance to the next band is the least at one k-point, among the states within 0.1 eV of the edge.", "Spin–orbit coupling on its heavy atoms can change the masses markedly.", "Coordinates of k are in the reciprocal axes of the conventional cell.", "The remaining notes are on the crystal's structure and ground state.", "The gap in r²SCAN+rVV10 is typically 20 to 30% too narrow, by our tests."], "values": {"electron_mass_mₑ": 0.32, "electron_masses_by_direction_mₑ": {"in the ab plane": 0.35, "along c": 0.27}, "electron_density_of_states_mass_mₑ": 0.31, "effective_density_of_conduction_states_at_300_K_per_cm3": 4.4e+18, "conduction_bottom_at": "zone-boundary point k = (1, 0, 0)", "distance_to_the_next_conduction_band_eV": 1.6, "hole_mass_mₑ": 0.58, "hole_masses_by_direction_mₑ": {"in the ab plane": 0.45, "along c": 1.4}, "hole_density_of_states_mass_mₑ": 1.9, "effective_density_of_valence_states_at_300_K_per_cm3": 6.8e+19, "valence_top_at": "zone-boundary point k = (1, 0, 0)", "distance_to_the_next_valence_band_eV": 0.27}, "structure": {"cell": {"a": 8.2, "c": 6.823}, "sites": [["Na", "4a", 0, 0, 0.25], ["Al", "4b", 0, 0.5, 0.25], ["Te", "8h", 0.1738, 0.6738, 0]], "relaxed_in": "r²SCAN+rVV10", "starting_structure": "a calculated one from the Materials Project"}, "ground_state": {"method": "r²SCAN+rVV10", "program": "dft", "energy_above_hull_meV_per_atom": 0, "magnetic_order": "none"}, "run_times": {"this_property": ["r²SCAN+rVV10 single point with band energies (8 atoms, 45 k-points, bands at 30 k-points): 8 s on 4 vCPUs (AMD EPYC).", "r²SCAN+rVV10 single point with band energies, 5 runs (8 atoms, 45 k-points): from 9 s (bands at 148 k-points) to 17 s (bands at 320 k-points) on 16 vCPUs (AMD EPYC), summing to 65 s.", "BoltzTraP2, band interpolation and Boltzmann transport (8 atoms, 4 bands, 644 irreducible k-points): 18 s on 4 vCPUs (AMD EPYC).", "Together these used 19 vCPU-minutes."]}}